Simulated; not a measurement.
{"formula": "Ni2Fe3Cr(PO4)6", "space_group": "R3", "property": "Bader charges", "method": {"name": "r²SCAN+U (U = 2.4 eV on Ni, 2.5 eV on Fe and 1 eV on Cr), with Bader's analysis of the density", "program": "our DFT code", "known_error": "In our tests on over 100 crystals, our DFT code's and VASP's mean charges of an element differed by 0.01 e in the median, and by about 0.3 e at most, in perchlorates, where our DFT code's match a calculation with all the electrons."}, "notes": ["Sites are numbered by element in the order of the structure's list, and are given only where an element's atoms differ by 0.05 e or more.", "A Bader charge is not an oxidation state: in a salt it's usually smaller, and in an alloy it also counts how the atoms share the space.", "Our own script averages the atoms' charges, and gives any maximum of the density on a bond between two like atoms of a non-metal or metalloid to those atoms.", "The remaining notes are on the crystal's structure and ground state.", "In our tests on oxides, the gap in r²SCAN with a U missed measured ones by 0.5 eV on average, and was about as often too wide as too narrow.", "r²SCAN+U can choose the wrong magnetic order, or give one to a crystal that really has none."], "caution": "The crystal's structure or ground state is in some doubt; see the notes after the results.", "structure": {"cell": {"a": 8.515, "c": 20.294}, "sites": [["Ni", "3a", 0, 0, -0.0005], ["Ni", "3a", 0, 0, 0.5003], ["Fe", "3a", 0, 0, 0.1427], ["Fe", "3a", 0, 0, 0.3557], ["Fe", "3a", 0, 0, 0.642], ["Cr", "3a", 0, 0, 0.8562], ["P", "9b", 0.0387, 0.369, 0.9149], ["P", "9b", 0.0401, 0.6684, 0.4153], ["O", "9b", -0.0068, 0.1964, 0.3109], ["O", "9b", 0.0095, 0.8186, 0.8111], ["O", "9b", 0.0103, 0.1721, 0.9211], ["O", "9b", 0.0232, 0.8371, 0.428], ["O", "9b", 0.1455, 0.4602, 0.8535], ["O", "9b", 0.1466, 0.6834, 0.3544], ["O", "9b", 0.1646, 0.4838, 0.2396], ["O", "9b", 0.1668, 0.685, 0.7402]], "relaxed_in": "r²SCAN+U (U = 2.4 eV on Ni, 2.5 eV on Fe and 1 eV on Cr)", "starting_structure": "a calculated one from the Materials Project"}, "values": {"mean_charges_e": {"Ni": 1.47, "Fe": 2.07, "Cr": 2.23, "P": 3.9, "O": -1.45}, "charges_of_unlike_sites_e": {"O1": -1.49, "O2": -1.31, "O3": -1.38, "O4": -1.47, "O5": -1.48, "O6": -1.5, "O7": -1.48, "O8": -1.48}, "mean_basin_volumes_Å3": {"Ni": 10.1, "Fe": 7.4, "Cr": 6.6, "P": 2.8, "O": 14.8}}, "ground_state": {"method": "r²SCAN+U", "program": "our DFT code", "energy_above_hull_meV_per_atom": 42, "magnetic_order": "ferrimagnetic", "kind_of_order_is_decided_in_this_method": false}, "notes_on_the_results": {"notes": ["The remaining notes are on the crystal's structure and ground state.", "The magnetic order is undecided, since the lowest states are too close to rank with confidence.", "The gap depends on the order: in r²SCAN+U and on the same k-points, another state, with opposed spins and no net moment, has a gap that is 0.05 eV wider."]}, "run_times": {"this_property": ["Our DFT code, r²SCAN+U single point with Bader charges (36 atoms, 98 k-points, spin-polarised): 85 s on 16 vCPUs (AMD EPYC)."]}}